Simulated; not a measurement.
{"formula": "Ag6(PF6)F6", "space_group": "R-3", "property": "magnetic ground state among collinear orders", "method": {"name": "r²SCAN", "program": "dft", "known_error": "On oxides and halides that come out as metals without a U in our tests, it told rightly whether a magnet has a net moment or is an antiferromagnet in 25 of 44, and gave moments to 32 of 38 that have no magnetic order. Its competing phases and elements may have used one too. Put on one zero, their energies agreed within 0.13 meV per atom in nine of ten, but about one magnetic run in fifty ended in another state."}, "notes": ["The moments are spins alone, and a site's is that within a sphere whose radius is about 0.4 of its atom's shortest bond.", "A label such as F1 counts that element's sites, in the structure's order.", "Without a U, r²SCAN can turn an insulating oxide or halide with moments into a metal.", "r²SCAN can give a metal moments that are too large, or that the real one lacks, and can choose the wrong order."], "caution": "Some of these results are doubtful; see the notes after them.", "values": {"magnetic_order": "ferromagnetic", "kind_of_order_is_decided_in_this_method": false, "net_moment_μB_per_formula_unit": 1.0, "magnetisation_T": 0.04, "site_moments_μB": {"Ag": 0.11, "F1": 0.05}, "spin_polarisation_at_fermi_level_percent": -93, "whole_band_gap_of_the_insulating_spin_eV": 1.76, "list_of_orders": [{"order": "parallel spins", "energy_meV_per_magnetic_atom": 0}, {"order": "no moments", "energy_meV_per_magnetic_atom": 5.3}]}, "structure": {"cell": {"a": 10.162, "c": 9.774}, "sites": [["Ag", "18f", 0.0343, 0.2412, 0.6434], ["P", "3a", 0, 0, 0], ["F", "18f", 0.0174, 0.2319, 0.3926], ["F", "18f", 0.0571, 0.1492, 0.9045]], "relaxed_in": "r²SCAN", "starting_structure": "a calculated one from the Open Quantum Materials Database"}, "ground_state": {"method": "r²SCAN", "program": "dft", "energy_above_hull_meV_per_atom": 36}, "notes_on_the_results": {"notes": ["By their coarse meshes of k-points, the list's energies can be several meV off.", "The polarisation is averaged over about 0.1 eV, and is negative since it favours the minority spin.", "In a separate calculation of its elastic constants at 0 K, a strain lowered the structure's energy, so it came out mechanically unstable. These values are for it undistorted.", "The magnetic order is undecided, since a rougher run with opposed spins, which are slight within the atomic spheres, ended near or below parallel spins and wasn't followed up. The values are for the lowest of the other states.", "No state is clearly lower than this one, of those found from seven collinear starts. The list's distances and energies, per Ag, are from rougher runs with fewer k-points, on the structure relaxed from parallel spins. With the two compared states relaxed and with the full k-points, the best other state lies 5.1 meV per Ag higher. One rougher run, whose opposed spins are slight within the atomic spheres, ended 2.1 meV per Ag above parallel spins, and isn't counted among the other states. So their lead may be smaller.", "The ground state's Fermi level lies about 0.2 eV below a gap of about 1.5 eV, with 1 hole between them for every 19 atoms. It is a half-metal, with its gap in the majority spin. The polarisation's average reaches an edge of that gap, so the polarisation isn't a half-metal's 100% in the other spin, and the crystal may only be near one."]}}